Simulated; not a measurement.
{"formula": "Rb2Al2Sb2O7", "space_group": "P-3m1", "property": "effective masses", "method": {"name": "r²SCAN without spin–orbit coupling or phonons, as the bare bands' conductivity masses, averaged over each edge's carriers at 300 K", "program": "The DFT code and BoltzTraP2 26.3.1", "known_error": "We have no test on bands as narrow as its holes', whose masses depend strongly on the functional, and whose real carriers often hop as small polarons, while in our tests the electrons' masses of 12 semiconductors were 8% off HSE06's."}, "notes": ["A carrier's mass is the harmonic mean over directions.", "The distance to the next band is the least at one k-point, among the states within 0.1 eV of the edge.", "Coordinates of k are in the reciprocal axes of the conventional cell.", "The remaining notes are on the crystal's structure and ground state.", "The gap in r²SCAN is typically 20 to 30% too narrow, by our tests."], "values": {"electron_mass_mₑ": 0.75, "electron_masses_by_direction_mₑ": {"in the ab plane": 0.62, "along c": 1.3}, "electron_density_of_states_mass_mₑ": 1.2, "effective_density_of_conduction_states_at_300_K_per_cm3": 3.4e+19, "conduction_bottom_at": "K", "distance_to_the_next_conduction_band_eV": 1.27, "hole_mass_mₑ": 5.1, "hole_masses_by_direction_mₑ": {"in the ab plane": 7.7, "along c": 3.0}, "hole_density_of_states_mass_mₑ": 11, "effective_density_of_valence_states_at_300_K_per_cm3": 9.7e+20, "valence_top_at": "near k = (0.19, 0.03, 0)", "distance_to_the_next_valence_band_eV": 0.06}, "structure": {"cell": {"a": 5.686, "c": 8.399}, "sites": [["Rb", "2d", "1/3", "2/3", 0.4071], ["Al", "2c", 0, 0, 0.2037], ["Sb", "2d", "1/3", "2/3", 0.848], ["O", "1a", 0, 0, 0], ["O", "6i", 0.1679, 0.8321, 0.7202]], "relaxed_in": "r²SCAN", "starting_structure": "a calculated one from the Materials Project"}, "ground_state": {"method": "r²SCAN", "program": "dft", "energy_above_hull_meV_per_atom": 0, "magnetic_order": "none"}, "run_times": {"this_property": ["r²SCAN single point with band energies, 2 runs (13 atoms, 48 k-points): 5 s (bands at 1 k-point) and 12 s (bands at 38 k-points) on 4 vCPUs (AMD EPYC).", "r²SCAN single point with band energies, 4 runs (13 atoms, 48 k-points): from 11 s (bands at 320 k-points) to 15 s (bands at 185 k-points) on 16 vCPUs, summing to 52 s.", "BoltzTraP2, band interpolation and Boltzmann transport (13 atoms, 6 bands, 408 irreducible k-points): 6 s on 4 vCPUs (AMD EPYC).", "Together these used 15 vCPU-minutes."]}}